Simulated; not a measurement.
{"formula": "Pt6CuGa", "space_group": "Fm-3m", "property": "orbital make-up of the electronic states", "method": {"name": "r²SCAN, with Löwdin's projections of the states", "program": "our DFT code", "known_error": "In our tests on 61 crystals, our DFT code and VASP agreed within 0.05 eV on a centre and 1 point on a share nine times in ten, but another choice of orbitals often changes a share by 10 to 60% of itself, and typically moves a centre by 0.1 eV, or by 0.3 for an early metal's d and 0.7 for a metal's p."}, "notes": ["Our DFT code projects the states on free atoms' orbitals, made orthogonal by Löwdin's method, and our own script averages over energy, so counts and shares are approximate.", "A shell's centre is the mean energy of the middle 80% of its filled states, over all its element's atoms, and its marks are the means around their 10% and 90% points. Its count includes its share of the bonds, so a formally empty shell has one too.", "Energies are from the Fermi level, and states are counted down to −12 eV, or −17 for Ga 4s and Ga 4p. A shell may have gaps between its marks, so its centre is a mean and needn't be a level. Weight in a distant band can pull a mark far out, and the centre too.", "Densities of states are of both spins, and are converged to about 5%, except beside narrow peaks and in dips. Those at the Fermi level are averaged over about 0.1 eV, so beside a steep edge they take in its tail.", "The rest of the states lies in shells that aren't named, such as most elements' outer s, or in no orbital, as between the atoms. Most metals' empty p shells aren't projected on, so their neighbours' counts and shares take in part of that weight.", "These states are calculated without spin–orbit coupling, which would split Pt 5d."], "values": {"filled_shells": {"Pt 5d": {"electrons_per_atom": 8.9, "centre_eV": -3.43, "lower_mark_eV": -6.0, "upper_mark_eV": -0.9}, "Cu 3d": {"electrons_per_atom": 9.7, "centre_eV": -2.06, "lower_mark_eV": -3.9, "upper_mark_eV": -0.7}, "Ga 4s": {"electrons_per_atom": 1.3, "centre_eV": -6.9, "lower_mark_eV": -9.7, "upper_mark_eV": -0.4}, "Ga 4p": {"electrons_per_atom": 2.2, "centre_eV": -4.99, "lower_mark_eV": -7.5, "upper_mark_eV": -1.7}}, "states_at_the_fermi_level_per_eV_per_atom": 0.99, "mean_states_per_eV_per_atom_in_ranges_from_the_fermi_level": {"−1.5 to 0 eV": 1.19, "−0.3 to 0 eV": 0.92, "0 to 0.3 eV": 0.83, "0 to 1.5 eV": 0.36}, "shares_at_the_fermi_level_percent": {"Pt 5d": 70, "Cu 3d": 7, "Ga 4s": 6, "Ga 4p": 1, "the rest": 15}, "states_at_the_fermi_level_per_eV_per_atom_of_its_element": {"Pt 5d": 0.93, "Cu 3d": 0.57, "Ga 4s": 0.47, "Ga 4p": 0.1}}, "structure": {"cell": {"a": 7.777}, "sites": [["Pt", "24d", 0, 0.25, 0.25], ["Cu", "4a", 0, 0, 0], ["Ga", "4b", 0.5, 0.5, 0.5]], "relaxed_in": "r²SCAN", "starting_structure": "a calculated one, made by putting other elements into a structure from the Materials Project or the Crystallography Open Database and relaxing it with the learned potential PET-OMat"}, "ground_state": {"method": "r²SCAN", "program": "our DFT code", "energy_above_hull_meV_per_atom": 35, "magnetic_order": "none"}, "notes_on_the_results": {"notes": ["Within 1.5 eV of the Fermi level the density of states, per eV and atom and averaged over about 0.1 eV, is highest (1.60) at −0.70 eV. Within 1.5 eV of the Fermi level it is lowest (0.12) at +1.15 eV."]}, "run_times": {"this_property": ["Our DFT code, r²SCAN single point with density of states (8 atoms, 8×8×8 k-mesh, 15×15×15 k-mesh for the density of states): 27 s on 4 vCPUs (AMD EPYC)."]}}